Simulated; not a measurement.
{"formula": "Pr5Mg41", "space_group": "I4/m", "property": "orbital make-up of the electronic states", "method": {"name": "r²SCAN, with Löwdin's projections of the states", "program": "our DFT code", "known_error": "In our tests on 61 crystals, our DFT code and VASP agreed within 0.05 eV on a centre and 1 point on a share nine times in ten, but another choice of orbitals often changes a share by 10 to 60% of itself, and typically moves a centre by 0.1 eV, or by 0.3 for an early metal's d and 0.7 for a metal's p."}, "notes": ["Our DFT code projects the states on free atoms' orbitals, made orthogonal by Löwdin's method, and our own script averages over energy, so counts and shares are approximate.", "A shell's centre is the mean energy of the middle 80% of its filled states, over all its element's atoms, and its marks are the means around their 10% and 90% points. Its count includes its share of the bonds, so a formally empty shell has one too.", "Energies are from the Fermi level, and states are counted down to −17 eV. A shell may have gaps between its marks, so its centre is a mean and needn't be a level. Weight in a distant band can pull a mark far out, and the centre too.", "Densities of states are of both spins, and are converged to about 5%, except beside narrow peaks and in dips. Those at the Fermi level are averaged over about 0.1 eV, so beside a steep edge they take in its tail.", "The d shell of Pr is wide enough to take in part of the neighbours' states, so its weight in the filled states and at the Fermi level can be too high.", "The remaining notes are on the crystal's structure and ground state.", "Pr is calculated as trivalent, with its 4f electrons held in the core, so their moment and levels are left out. Its PAW file is pslibrary's, regenerated with an added f projector that was set by agreement with VASP."], "caution": "Some of these results are doubtful; see the notes after them.", "structure": {"cell": {"a": 14.704, "c": 10.375}, "sites": [["Pr", "2a", 0, 0, 0], ["Pr", "8h", 0.2365, 0.4291, 0], ["Mg", "2b", 0, 0, 0.5], ["Mg", "8f", 0.25, 0.25, 0.25], ["Mg", "8h", 0.0111, 0.5969, 0], ["Mg", "8h", 0.1218, 0.2209, 0], ["Mg", "8h", 0.2161, 0.6601, 0], ["Mg", "16i", 0.0613, 0.7724, 0.1464], ["Mg", "16i", 0.0764, 0.1358, 0.3082], ["Mg", "16i", 0.0765, 0.3672, 0.2573]], "relaxed_in": "r²SCAN", "starting_structure": "a calculated one from the Materials Project"}, "values": {"filled_shells": {"Pr 5d": {"electrons_per_atom": 3.1, "centre_eV": -1.18, "lower_mark_eV": -3.2, "upper_mark_eV": -0.2}}, "states_at_the_fermi_level_per_eV_per_atom": 0.31, "mean_states_per_eV_per_atom_in_ranges_from_the_fermi_level": {"−1.5 to 0 eV": 0.51, "−0.3 to 0 eV": 0.38, "0 to 0.3 eV": 0.41, "0 to 1.5 eV": 0.46}, "shares_at_the_fermi_level_percent": {"Pr 5d": 36, "the rest": 64}, "states_at_the_fermi_level_per_eV_per_atom_of_its_element": {"Pr 5d": 1.03}}, "ground_state": {"method": "r²SCAN", "program": "our DFT code", "energy_above_hull_meV_per_atom": 0, "magnetic_order_without_4f_moments": "none"}, "notes_on_the_results": {"notes": ["Within 1.5 eV of the Fermi level the density of states, per eV and atom and averaged over about 0.1 eV, is highest (0.68) at −0.60 eV. It stays above half of that from −2.12 to −0.08 eV, which reaches beyond those 1.5 eV. Within 1.5 eV of the Fermi level it is lowest (0.31) at the Fermi level.", "The rest of the states lies in shells that aren't named, such as most elements' outer s, or in no orbital, as between the atoms. At the Fermi level it is so large that the named shells are a poor description. Most metals' empty p shells aren't projected on, so their neighbours' counts and shares take in part of that weight."]}, "run_times": {"this_property": ["Our DFT code, r²SCAN single point with density of states (46 atoms, 5×5×5 k-mesh, 8×8×8 k-mesh for the density of states): 6.4 min on 16 vCPUs (Intel Xeon)."]}}